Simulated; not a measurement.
{"formula": "Ba7In3N2", "space_group": "Cmmm", "property": "magnetic ground state among collinear orders", "method": {"name": "r²SCAN", "program": "dft", "known_error": "On metals with no moment on V to Ni or in an f shell in our tests, it told rightly whether a magnet has a net moment or is an antiferromagnet in 4 of 7, gave moments to 7 of 18 that have no magnetic order, and made weak magnets' moments several times too large. Its competing phases and elements may have used any of our builds. Put on one zero, their energies agreed within 0.13 meV per atom in nine of ten, but about one magnetic run in fifty ended in another state."}, "notes": ["The moments are spins alone, and a site's is that within a sphere whose radius is about 0.4 of its atom's shortest bond.", "A label such as In1 counts that element's sites, in the structure's order.", "r²SCAN can give a metal moments that are too large, or that the real one lacks, and can choose the wrong order."], "caution": "Some of these results are doubtful; see the notes after them.", "structure": {"cell": {"a": 5.371, "b": 27.588, "c": 5.674}, "sites": [["Ba", "2a", 0, 0, 0], ["Ba", "4i", 0, 0.1996, 0], ["Ba", "4i", 0, 0.4039, 0], ["Ba", "4j", 0, 0.1082, 0.5], ["In", "2c", 0.5, 0, 0.5], ["In", "4j", 0, 0.2868, 0.5], ["N", "4i", 0, 0.1097, 0]], "relaxed_in": "r²SCAN", "starting_structure": "a calculated one from the Alexandria database"}, "values": {"magnetic_order": "antiferromagnetic", "kind_of_order_is_decided_in_this_method": true, "net_moment_μB_per_formula_unit": 0.0, "site_moments_μB": {"In1": [0.3, -0.3], "In2": [0.14, -0.14]}, "list_of_orders": [{"order": "spins opposed in half of the In2–In2 pairs at 3.42 Å, all of the In1–In1 pairs at 5.45 Å, none at 5.66 Å and none of the In2–In2 pairs at 5.66 Å", "energy_meV_per_magnetic_atom": -33}, {"order": "spins opposed in all of the In2–In2 pairs at 3.42 Å and all at 5.66 Å", "energy_meV_per_magnetic_atom": -12.2}, {"order": "spins opposed in all of the In2–In2 pairs at 3.42 Å, none of the In1–In1 pairs at 5.45 Å, none at 5.66 Å and none of the In2–In2 pairs at 5.66 Å", "energy_meV_per_magnetic_atom": -6.3}, {"order": "parallel spins", "energy_meV_per_magnetic_atom": 0}]}, "ground_state": {"method": "r²SCAN", "program": "dft", "energy_above_hull_meV_per_atom": 35}, "notes_on_the_results": {"notes": ["By their coarse meshes of k-points, the list's energies can be several meV off.", "Spins are opposed in all of the In1–In1 pairs at 5.37 Å and in none at 5.67 Å. The spins form alternating (110) layers, 5.3 Å apart.", "This is the lowest state found from seven collinear starts. The list's distances and energies, per magnetic atom, are from rougher runs with fewer k-points, on the structure relaxed from parallel spins. The order that ends lowest has all of In1–In1 at 5.45 Å and none at 5.66 Å opposed. With the two compared states relaxed and with the full k-points, this state lies 47 meV per magnetic atom below parallel spins. The list leaves out further states, from +7.4 up. The atoms that count as magnetic here are 1/3 of the In.", "In its magnetic order, a distortion strains the crystal by up to 0.5% and shifts atoms by up to 0.06 Å, which is averaged out in the structure that is given."]}}